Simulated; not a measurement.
{"formula": "Ag3Sn2Si3P6", "space_group": "I-43m", "property": "core-level shift in X-ray photoemission", "of": {"line": "Sn 3d", "reference": "white tin, in space group 141"}, "method": {"name": "r²SCAN without spin–orbit coupling, with a core electron taken out of one atom in a supercell of 28 atoms, and the valence electrons relaxed (ΔSCF). Our own script subtracts the reference crystal's result", "program": "VASP 6.6.1, with our DFT code and pydefect 0.10.1 for a charged supercell's images", "known_error": "In our tests on 31 lines of mostly covalent crystals with a gap and no oxygen or halogen, it missed the measured shifts by 0.3 eV on average, usually too high, and by about 0.9 in diamond, AlN and ZnS, while in ionic oxides most shifts were about 1 eV too high."}, "notes": ["The hole leaves the supercell charged. The screening part includes a correction of +0.12 eV for its periodic images, with the electrons' permittivity of 20.5 that our DFT code gives in r²SCAN.", "Counted from the valence band's top, as the known error's measurements of such crystals are too, a shift tells as much of that top as of the atom's charge. Counted from the Fermi level, as most spectra are, the line would lie higher by up to that top's real distance from the conduction band. The top is r²SCAN's, whose error differs between kinds of state, so a small shift between two crystals with unlike tops may be the functional's.", "A positive shift is a higher binding energy than the reference's. The initial-state part is from the level's depth in the ground state, and the screening part is positive where the hole is screened less well than in the reference. Satellites, vibrations and surfaces are left out.", "The level's depth is from the crystal's own cell, and the screening part from two runs of the supercell with the same settings, with the hole and without. There the hole's atom is a species of its own, and the others may have softer PAW files.", "The reference was calculated at its measured structure."], "caution": "The crystal's structure or ground state is in some doubt; see the notes after the results.", "structure": {"cell": {"a": 10.407}, "sites": [["Ag", "12e", 0.1966, 0, 0], ["Sn", "8c", 0.2053, 0.2053, 0.2053], ["Si", "12d", 0.25, 0.5, 0], ["P", "24g", 0.1257, 0.1257, 0.6266]], "relaxed_in": "r²SCAN", "starting_structure": "a measured one from the Crystallography Open Database"}, "values": {"binding_energy_from_the_valence_band_top_eV": 485.76, "binding_energy_shift_eV": 0.86, "initial_state_part_eV": 0.43, "screening_part_eV": 0.43, "counted_from": "the valence band's top", "reference_counted_from": "the Fermi level"}, "ground_state": {"method": "r²SCAN", "program": "our DFT code", "energy_above_hull_meV_per_atom": 0, "magnetic_order": "none"}, "notes_on_the_results": {"notes": ["The remaining notes are on the crystal's structure and ground state.", "In r²SCAN, a gap as narrow as this crystal's is often half the real one, or less."]}, "run_times": {"this_property": ["Our DFT code, r²SCAN DFPT permittivity and Born charges with their ground state (28 atoms, 4×4×4 k-mesh, 4×4×4 k-mesh for the density and further k-points of its own for the field's response): 2.8 min on 16 vCPUs (AMD EPYC).", "pydefect, image-charge correction: 1 s on 4 vCPUs (Intel Xeon).", "Its runs, timed or not, include those on its reference."]}}